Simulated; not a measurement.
{"formula": "HoPdSn", "space_group": "Pnma", "property": "orbital make-up of the electronic states", "method": {"name": "r²SCAN, with Löwdin's projections of the states", "program": "our DFT code", "known_error": "In our tests on 61 crystals, our DFT code and VASP agreed within 0.05 eV on a centre and 1 point on a share nine times in ten, but another choice of orbitals often changes a share by 10 to 60% of itself, and typically moves a centre by 0.1 eV, or by 0.3 for an early metal's d and 0.7 for a metal's p."}, "notes": ["Our DFT code projects the states on free atoms' orbitals, made orthogonal by Löwdin's method, and our own script averages over energy, so counts and shares are approximate.", "A shell's centre is the mean energy of the middle 80% of its filled states, over all its element's atoms, and its marks are the means around their 10% and 90% points. Its count includes its share of the bonds, so a formally empty shell has one too.", "Energies are from the Fermi level, and states are counted down to −12 eV, or −17 for Ho 5d, Sn 5s and Sn 5p. A shell may have gaps between its marks, so its centre is a mean and needn't be a level. Weight in a distant band can pull a mark far out, and the centre too.", "Densities of states are of both spins, and are converged to about 5%, except beside narrow peaks and in dips. Those at the Fermi level are averaged over about 0.1 eV, so beside a steep edge they take in its tail.", "The rest of the states lies in shells that aren't named, such as most elements' outer s, or in no orbital, as between the atoms. Most metals' empty p shells aren't projected on, so their neighbours' counts and shares take in part of that weight.", "The d shell of Ho is wide enough to take in part of the neighbours' states, so its weight in the filled states and at the Fermi level can be too high.", "These states are calculated without spin–orbit coupling, which would split Sn 5p.", "The remaining notes are on the crystal's structure and ground state.", "A real form can lie above another if it is made at high pressure or temperature. DFT can also misrank two forms, as r²SCAN puts rutile above anatase, and hcp Co above bcc.", "Ho is calculated as trivalent, with its 4f electrons held in the core, so their moment and levels are left out. Its PAW file is pslibrary's, regenerated with an added f projector that was set by agreement with VASP.", "The ground state's values with spin–orbit coupling are our DFT code's without it, plus the changes that VASP finds in r²SCAN, since our DFT code can't add it with our PAW files that hold 4f electrons in the core."], "structure": {"cell": {"a": 7.153, "b": 4.606, "c": 7.899}, "sites": [["Ho", "4c", -0.0093, 0.25, 0.2077], ["Pd", "4c", 0.2035, 0.25, 0.5829], ["Sn", "4c", 0.3032, 0.25, 0.9117]], "relaxed_in": "r²SCAN", "starting_structure": "a measured one from the Crystallography Open Database"}, "values": {"filled_shells": {"Ho 5d": {"electrons_per_atom": 2.0, "centre_eV": -2.41, "lower_mark_eV": -6.6, "upper_mark_eV": -0.3}, "Pd 4d": {"electrons_per_atom": 9.3, "centre_eV": -3.41, "lower_mark_eV": -4.5, "upper_mark_eV": -2.1}, "Sn 5s": {"electrons_per_atom": 1.3, "centre_eV": -7.88, "lower_mark_eV": -9.0, "upper_mark_eV": -3.4}, "Sn 5p": {"electrons_per_atom": 3.0, "centre_eV": -2.69, "lower_mark_eV": -4.9, "upper_mark_eV": -0.5}}, "states_at_the_fermi_level_per_eV_per_atom": 0.41, "mean_states_per_eV_per_atom_in_ranges_from_the_fermi_level": {"−1.5 to 0 eV": 0.6, "−0.3 to 0 eV": 0.5, "0 to 0.3 eV": 0.37, "0 to 1.5 eV": 0.47}, "shares_at_the_fermi_level_percent": {"Ho 5d": 43, "Sn 5p": 33, "Pd 4d": 16, "Sn 5s": 2, "the rest": 6}, "states_at_the_fermi_level_per_eV_per_atom_of_its_element": {"Ho 5d": 0.53, "Pd 4d": 0.2, "Sn 5s": 0.021, "Sn 5p": 0.41}}, "ground_state": {"method": "r²SCAN", "program": "our DFT code", "energy_above_hull_meV_per_atom": 10, "magnetic_order_without_4f_moments": "none"}, "notes_on_the_results": {"notes": ["Within 1.5 eV of the Fermi level the density of states, per eV and atom and averaged over about 0.1 eV, is highest (0.84) at +0.90 eV. It stays above half of that from +0.68 to +1.38 eV. Within 1.5 eV of the Fermi level it is lowest (0.30) at +0.45 eV.", "The remaining notes are on the crystal's structure and ground state.", "The crystal lies 10 meV per atom above another structure of this formula, one built by analogy with a form of HoPtSn, in space group P-62m."]}, "run_times": {"this_property": ["Our DFT code, r²SCAN single point with density of states (12 atoms, 200 k-points, 1,134-point k-mesh for the density of states): 39 s on 16 vCPUs (AMD EPYC)."]}}